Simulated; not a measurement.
{"formula": "SmRe2", "space_group": "P6_3/mmc", "property": "Bader charges", "method": {"name": "r²SCAN, with Bader's analysis of the density", "program": "our DFT code", "known_error": "In our tests on ten compounds of lanthanides with 4f in the core, our DFT code's charge on the lanthanide was 0.03 to 0.08 e higher than VASP's, and no other element's differed by more."}, "notes": ["A Bader charge is not an oxidation state: in a salt it's usually smaller, and in an alloy it also counts how the atoms share the space.", "Our own script averages the atoms' charges, and gives any maximum of the density on a bond between two like atoms of a non-metal or metalloid to those atoms.", "Electrons between the atoms, as in an electride, count as an atom's unless the density has a maximum there.", "The values leave out spin–orbit coupling.", "The remaining notes are on the crystal's structure and ground state.", "Sm is calculated as trivalent, with its 4f electrons held in the core, so their moment and levels are left out. Its PAW file is pslibrary's, regenerated with an added f projector that was set by agreement with VASP.", "The ground state's values with spin–orbit coupling are our DFT code's without it, plus the changes that VASP finds in r²SCAN, since our DFT code can't add it with our PAW files that hold 4f electrons in the core."], "values": {"mean_charges_e": {"Sm": 1.41, "Re": -0.71}, "mean_basin_volumes_Å3": {"Sm": 16.6, "Re": 20.3}}, "structure": {"cell": {"a": 5.454, "c": 8.874}, "sites": [["Sm", "4f", "1/3", "2/3", 0.0619], ["Re", "2a", 0, 0, 0], ["Re", "6h", 0.8299, 0.6598, 0.25]], "relaxed_in": "r²SCAN", "starting_structure": "a calculated one from the Materials Project"}, "ground_state": {"method": "r²SCAN", "program": "our DFT code", "energy_above_hull_meV_per_atom": 0, "magnetic_order_without_4f_moments": "none"}, "run_times": {"this_property": ["Our DFT code, r²SCAN single point with Bader charges (12 atoms, 486 k-points): 42 s on 4 vCPUs (AMD EPYC)."]}}